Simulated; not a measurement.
{"material": "amorphous Si₁₆As₅Te₅₆Se₂₃", "family": "selector and phase-change alloys", "design": {"base": "Te", "second": "Se", "second_percent": 23, "third": "As", "third_percent": 5, "fourth": "Si", "fourth_percent": 16}, "nominal_atomic_percent": {"As": 5.0, "Se": 23.0, "Si": 16.0, "Te": 56.0}, "method": "One cell of this glass, which learned potentials quenched from the melt and DFT then relaxed. One cell's values scatter about the glass's. The melts were cooled under a load, which was chosen to bring six trial glasses near their measured densities. So fast a quench leaves more disorder than a real glass has, and the composition may really crystallise or unmix. The cells were relaxed in r²SCAN+rVV10 at one k-point, without spin, first by VASP and then more tightly by our DFT code, which moved this cell's atoms by up to 1.42 Å. The density, the neighbours, the spectrum and HSE06's levels are our DFT code's, of the cells as it left them. The moduli, the formation energy and any dielectric constant are VASP's, of the cells as VASP had left them. A cell counts as relaxed if no force is over 0.15 eV/Å. A learned potential proposes how the ions follow a strain or a field, and directions in which it slides are pinned. That can leave one cell's modulus a fifth too high. The moduli are Voigt's averages, an upper bound. Neighbours are counted within 0.4 Å of the sum of their covalent radii but not across four-membered rings, and their means are over the atoms. The mean bond length averages each kind of bond's median. The formation energy is from the elements' crystals and molecules, whose runs had their own cutoff and k-meshes, with no correction. The electrons' responses are plain r²SCAN's. The spectrum is our DFT code's, of independent electrons on a 2×2×2 mesh, with the empty bands raised by HSE06's shift. Tauc's line is fitted where α is 100,000 to 400,000 per cm. The index is at 1550 nm, from that spectrum alone. The index leaves out the defects' absorption, below the Tauc gap or under 0.25 eV in r²SCAN. From that cut up to the foot of the range of Tauc's fit, or to 0.2 eV above the cut if that is higher, ε₂ is capped by a curve of Tauc's form, (1 − cut/E)², which is scaled to meet the spectrum there, so that ε₂ falls to zero with no step. That shape is a choice. The cut, and the share of ε₂ that the cap keeps, are the whole glass's. A nearly gapless cell's index can be a fifth from the others'.", "check_against_measurements": {"summary": "Against measurements on chalcogenide films and glasses, this method's mean error, and its root-mean-square error in a change, were: density 3% low and 4% (32 cases, and 1 with no value); Young's modulus 14% low and 20% (32 cases); index 7% high and 11% (18 cases); dielectric constant κ 4% high and 24% (8 cases, and 2 with no value); Tauc gap 22% low and 29% (27 cases). Over amorphous materials of all sorts, they were 1% high and 2% for 50 bond lengths, and 1% high and 13% for 53 coordination numbers. Between like materials the Tauc gap did no better than predicting no change. There were too few cases to judge dielectric constant κ. No formation energy or thermal conductivity was compared. The check didn't have the cap on the spectrum, or our DFT code's relaxation, spectra and levels, so the errors with those are untested.", "properties": {"density": {"bar": "met", "least_change_taken_as_resolved": "10%"}, "Young's modulus": {"bar": "missed, with an error in a change of 20%, against a bar of 13% and 44% for predicting no change", "least_change_taken_as_resolved": "22%"}, "refractive index": {"bar": "missed, with an error in a change of 11%, against a bar of 3.5% and 22% for predicting no change", "least_change_taken_as_resolved": "13%"}, "mean bond length": {"bar": "missed, with an error in a change of 2.7% among films, against a bar of 2% and 22% for predicting no change", "least_change_taken_as_resolved": "4%"}, "mean coordination number": {"bar": "missed, with an error in a change of 13% (15% among films), against a bar of 10% and 69% for predicting no change", "least_change_taken_as_resolved": "17%"}}, "failed": {"Tauc gap, between like materials": "an error in a change of 29%, against a bar of 9% and 24% for predicting no change"}}, "atoms_in_the_cell": {"As": 6, "Se": 23, "Si": 16, "Te": 57}, "density_g_per_cm3": 4.698, "youngs_modulus_gpa": null, "mean_coordination": 2.471, "mean_bond_length_angstrom": 2.556, "formation_energy_ev_per_atom": -0.051, "refractive_index": 3.349, "tauc_gap_ev": null, "bulk_modulus_gpa": null, "shear_modulus_gpa": null, "hse06_gap_between_levels_at_gamma_ev": 1.255, "failures": ["It gave no response to a field. As VASP had left it, its Born charges missed their sum rule by over 0.1 e an atom, as a stalled run's can, and it is left out."], "structure_from_the_learned_potential": {"cubic_cell_side_angstrom": 15.101, "positions_angstrom": {"As": [[9.112, 5.446, 2.334], [0.184, 7.389, 10.604], [13.013, 6.422, 4.669], [12.227, 10.159, 8.897], [3.797, 13.796, 10.306], [12.995, 3.521, 10.826]], "Se": [[4.674, 11.6, 3.466], [3.834, 8.653, 5.894], [0.315, 12.496, 2.011], [10.701, 14.403, 7.612], [6.078, 14.905, 15.023], [8.207, 12.162, 5.96], [5.733, 11.068, 15.097], [9.813, 0.481, 14.688], [12.386, 10.382, 2.347], [7.364, 13.642, 9.031], [6.69, 8.588, 3.866], [8.266, 13.245, 2.031], [2.55, 7.94, 10.594], [14.346, 14.516, 6.844], [3.549, 14.65, 4.619], [14.744, 8.131, 4.374], [4.637, 12.149, 7.263], [0.106, 9.15, 0.615], [4.336, 7.446, 13.885], [4.397, 4.786, 11.585], [7.962, 2.217, 2.008], [1.423, 13.75, 9.967], [3.16, 8.618, 2.161]], "Si": [[9.173, 12.7, 7.977], [7.11, 12.859, 0.047], [5.803, 6.004, 12.909], [2.952, 6.458, 12.304], [13.945, 14.253, 2.076], [5.881, 7.63, 5.799], [3.568, 12.504, 5.26], [7.016, 10.522, 13.233], [14.026, 11.074, 0.87], [13.35, 0.354, 5.003], [4.452, 9.342, 3.803], [6.516, 13.398, 6.928], [9.812, 2.537, 0.6], [12.646, 13.202, 7.629], [8.039, 0.164, 0.996], [13.829, 8.606, 2.348]], "Te": [[13.452, 14.92, 14.749], [9.615, 5.459, 4.924], [11.777, 2.846, 2.153], [1.461, 0.283, 13.232], [11.917, 13.928, 3.593], [7.274, 8.258, 7.804], [8.046, 1.97, 7.373], [9.982, 0.923, 10.84], [0.121, 0.869, 3.358], [14.522, 4.259, 4.074], [6.563, 4.351, 14.744], [0.926, 1.341, 9.755], [9.727, 10.892, 9.607], [2.242, 2.256, 6.087], [15.081, 8.455, 7.978], [1.092, 4.406, 9.695], [5.622, 10.18, 11.129], [12.222, 2.351, 6.108], [5.574, 5.134, 5.479], [13.697, 2.787, 0.083], [0.791, 5.564, 13.059], [13.36, 12.424, 9.891], [7.739, 6.958, 11.584], [3.149, 5.901, 2.824], [12.343, 11.033, 6.393], [7.478, 1.397, 11.913], [6.006, 0.544, 5.827], [10.11, 7.799, 1.853], [9.868, 2.281, 4.673], [3.379, 2.554, 0.468], [12.447, 4.798, 13.227], [6.439, 2.541, 9.595], [3.801, 2.973, 3.119], [3.426, 1.482, 8.413], [3.429, 11.672, 11.819], [8.421, 8.534, 13.831], [13.141, 12.103, 13.915], [10.34, 8.261, 5.004], [12.136, 9.123, 12.528], [10.753, 7.502, 7.72], [8.594, 12.497, 13.154], [9.549, 4.418, 13.975], [0.647, 5.181, 1.762], [4.536, 5.292, 8.03], [14.826, 9.637, 11.954], [1.271, 11.423, 5.527], [3.981, 0.682, 12.058], [10.515, 3.412, 9.843], [11.698, 6.766, 11.164], [13.09, 6.005, 7.396], [1.452, 10.86, 8.212], [7.329, 5.606, 8.787], [13.297, 1.02, 11.254], [12.583, 6.56, 1.553], [6.584, 6.193, 1.854], [1.63, 4.895, 7.017], [2.413, 15.085, 0.682]]}}, "structure_relaxed_by_dft": {"cubic_cell_side_angstrom": 15.227, "positions_angstrom": {"As": [[9.331, 5.433, 2.176], [15.106, 6.902, 10.632], [13.182, 6.475, 4.265], [12.673, 9.855, 8.493], [3.649, 13.724, 10.57], [12.995, 3.964, 10.792]], "Se": [[4.943, 11.742, 3.952], [4.177, 8.69, 6.417], [0.381, 12.493, 1.835], [11.293, 14.482, 7.642], [5.963, 0.41, 0.04], [8.648, 12.115, 6.179], [4.627, 11.997, 0.171], [9.815, 0.427, 14.728], [12.482, 10.494, 1.808], [7.942, 13.82, 9.154], [6.891, 8.605, 4.226], [7.902, 13.375, 1.784], [2.272, 7.175, 10.518], [14.796, 14.468, 6.588], [3.659, 14.728, 5.287], [14.763, 8.307, 4.114], [5.064, 12.151, 7.674], [0.302, 9.219, 0.487], [3.545, 7.114, 14.261], [4.354, 4.571, 11.998], [8.214, 2.226, 2.062], [1.705, 14.794, 9.544], [3.267, 8.938, 2.753]], "Si": [[9.731, 12.833, 8.093], [6.408, 13.392, 15.215], [5.384, 6.027, 13.464], [2.59, 5.99, 12.481], [14.208, 14.3, 1.933], [6.201, 7.639, 6.19], [3.83, 12.578, 5.766], [5.8, 10.842, 13.761], [14.299, 11.153, 0.534], [13.667, 0.328, 4.892], [4.745, 9.498, 4.344], [6.951, 13.317, 7.172], [9.897, 2.507, 0.466], [13.114, 13.159, 7.35], [8.04, 0.249, 0.927], [13.94, 8.748, 2.043]], "Te": [[13.623, 14.953, 14.701], [9.87, 5.45, 4.786], [11.966, 2.943, 1.835], [1.472, 0.2, 13.56], [12.198, 14.029, 3.505], [7.668, 8.36, 8.201], [8.61, 1.915, 7.032], [10.219, 1.186, 10.873], [0.247, 0.827, 3.206], [14.863, 4.529, 3.433], [6.329, 4.345, 15.146], [2.449, 2.003, 10.219], [10.605, 11.207, 9.793], [2.257, 2.584, 5.65], [15.22, 8.188, 7.973], [0.161, 3.005, 8.699], [4.395, 10.074, 11.781], [12.648, 2.407, 5.959], [5.947, 5.134, 6.088], [13.768, 2.636, 15.006], [0.341, 5.239, 13.066], [14.03, 12.06, 9.524], [7.111, 7.563, 12.436], [3.43, 6.346, 3.229], [12.622, 11.015, 6.111], [7.672, 1.424, 11.854], [6.435, 0.356, 5.929], [10.142, 7.795, 1.443], [10.216, 2.104, 4.681], [2.513, 2.737, 1.048], [12.101, 4.79, 13.214], [6.648, 2.59, 9.534], [3.897, 3.083, 3.395], [4.691, 1.188, 8.206], [2.442, 11.982, 12.148], [6.814, 8.922, 14.981], [13.669, 12.073, 13.579], [10.457, 8.228, 4.908], [12.209, 9.078, 12.73], [10.819, 7.561, 7.596], [7.389, 12.679, 13.024], [9.319, 4.397, 14.05], [1.271, 5.807, 1.6], [4.272, 5.489, 8.257], [14.839, 9.249, 11.823], [1.667, 11.259, 5.951], [4.057, 0.408, 12.328], [10.581, 3.674, 9.746], [11.205, 6.87, 11.396], [13.511, 6.228, 7.103], [1.516, 11.508, 8.737], [7.095, 6.071, 9.616], [13.875, 1.529, 10.733], [12.692, 6.653, 1.35], [6.748, 5.961, 2.164], [1.768, 5.054, 6.739], [2.555, 15.141, 0.799]]}}, "structure_as_vasp_had_left_it": {"cubic_cell_side_angstrom": 15.13, "positions_angstrom": {"As": [[9.152, 5.225, 2.323], [0.027, 7.185, 10.635], [12.922, 6.394, 4.56], [12.309, 9.876, 8.448], [3.848, 13.948, 10.471], [13.252, 3.704, 10.873]], "Se": [[4.562, 11.708, 3.657], [3.851, 8.7, 6.169], [0.215, 12.331, 1.986], [10.918, 14.478, 7.598], [6.147, 15.105, 15.078], [8.277, 12.183, 6.098], [5.317, 11.314, 0.031], [9.944, 0.328, 14.629], [12.206, 10.292, 2.071], [7.529, 13.784, 9.115], [6.563, 8.623, 3.96], [8.21, 13.134, 1.909], [2.4, 7.686, 10.469], [14.483, 14.539, 6.773], [3.626, 14.784, 4.577], [14.611, 8.132, 4.232], [4.645, 12.394, 7.431], [0.005, 9.088, 0.506], [4.12, 7.298, 13.966], [4.288, 4.67, 11.662], [8.197, 2.094, 1.972], [1.484, 14.258, 10.088], [2.949, 8.85, 2.482]], "Si": [[9.335, 12.83, 8.046], [6.892, 12.938, 15.121], [5.671, 5.935, 13.003], [2.829, 6.348, 12.302], [13.991, 14.179, 2.044], [5.912, 7.709, 5.966], [3.545, 12.711, 5.447], [6.577, 10.505, 13.375], [13.942, 11.023, 0.743], [13.437, 0.389, 4.968], [4.404, 9.455, 4.082], [6.621, 13.49, 7.042], [10.01, 2.383, 0.518], [12.778, 13.175, 7.423], [8.18, 0.062, 0.936], [13.698, 8.546, 2.191]], "Te": [[13.625, 14.891, 14.718], [9.667, 5.356, 4.925], [11.968, 2.735, 2.055], [1.668, 0.156, 13.695], [11.971, 13.952, 3.616], [7.319, 8.358, 7.984], [8.199, 2.061, 7.354], [10.235, 1.091, 10.834], [0.153, 0.813, 3.286], [14.544, 4.255, 4.045], [6.506, 4.171, 14.702], [1.565, 1.823, 10.019], [10.208, 11.198, 9.738], [2.371, 2.168, 5.797], [14.89, 8.387, 7.916], [0.391, 4.372, 8.785], [5.244, 10.085, 11.237], [12.402, 2.437, 6.092], [5.806, 5.191, 5.819], [13.819, 2.819, 15.086], [0.62, 5.648, 13.087], [13.685, 12.123, 9.58], [7.595, 7.035, 11.778], [3.175, 6.268, 2.937], [12.325, 11.082, 6.085], [7.771, 1.464, 11.957], [6.279, 0.635, 5.852], [10.0, 7.599, 1.642], [10.009, 2.246, 4.712], [2.884, 2.36, 1.19], [12.416, 4.854, 13.256], [6.541, 2.555, 9.691], [4.185, 3.125, 3.42], [3.812, 1.608, 8.11], [3.195, 11.811, 11.854], [7.815, 8.536, 14.267], [13.11, 12.138, 13.824], [10.247, 8.225, 4.806], [12.132, 9.077, 12.522], [10.572, 7.718, 7.594], [8.182, 12.436, 13.035], [9.646, 4.349, 13.998], [0.795, 5.308, 1.836], [4.429, 5.432, 8.211], [14.821, 9.508, 11.863], [1.33, 11.437, 5.687], [4.083, 0.718, 12.283], [10.862, 3.544, 9.757], [11.482, 6.78, 11.13], [13.054, 6.111, 7.289], [1.092, 11.027, 8.423], [7.339, 5.708, 9.061], [13.922, 1.251, 11.156], [12.527, 6.427, 1.467], [6.54, 5.688, 1.928], [2.018, 5.0, 6.6], [2.756, 14.71, 1.021]]}}, "notes_on_the_results": {"why_null": "Values of tauc_gap_ev that aren't known to be sound are left out. Values of youngs_modulus_gpa, bulk_modulus_gpa and shear_modulus_gpa that aren't known to be sound are left out."}, "run_times": ["melt and quench on a learned NEP in LAMMPS, and an anneal on PET-MAD-S 1.6, 6 runs (98 to 102 atoms): 902 to 1,329 s each on 4 vCPUs (AMD EPYC).", "r²SCAN+rVV10 relaxation in our DFT code, 6 runs (98 to 102 atoms): 333 to 971 s each on 8 vCPUs (AMD EPYC, Intel Xeon).", "r²SCAN optical spectrum and HSE06 levels in our DFT code, 6 runs (98 to 102 atoms): 124 to 307 s each on 16 vCPUs (AMD EPYC, Intel Xeon)."]}